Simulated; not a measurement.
{"formula": "KYbSiS4", "space_group": "P2_1", "property": "relaxed structure and ground state", "method": {"name": "revPBE+D3", "program": "dft", "in_general": "The crystal is relaxed with density functional theory in a plane-wave PAW code, using revPBE+D3, with spin. That is revPBE, a GGA functional, with the D3(BJ) correction for dispersion forces. DFT starts from a learned potential's guess (PET-MAD or PET-OMat) where that lies near the starting structure, and from the starting structure too where the guess goes far. A few collinear magnetic orders are tried wherever a moment survives, and the relaxation keeps the starting symmetry unless such an order lowers it. All this is at 0 K, for perfectly ordered crystals, without zero-point energy, spin–orbit coupling or a Hubbard U.", "caveats": ["The ground state's runs didn't search the filling of the open d or f shell, so a state of lower energy, perhaps with a gap, may have been missed."]}, "notes": ["Yb's 4f electrons are in the valence. Functionals often place such levels poorly, and we haven't tested revPBE+D3 on them."], "values": {"volume_Å3_per_atom": 23.25, "density_g_per_cm3": 3.76, "formation_energy_eV_per_atom": -1.358, "band_gap_eV": 0.0, "magnetic_order": "ferromagnetic", "net_spin_moment_μB_per_formula_unit": 0.89, "largest_atomic_spin_moment_μB": 0.56}, "structure": {"cell": {"a": 6.319, "b": 6.36, "c": 8.572, "beta": 109.14}, "sites": [["K", "2a", 0.2262, 0, 0.4355], ["Yb", "2a", 0.2662, 0.9712, 0.9469], ["Si", "2a", 0.2853, 0.513, 0.1791], ["S", "2a", 0.0772, 0.5581, 0.9312], ["S", "2a", 0.0954, 0.5146, 0.3392], ["S", "2a", 0.464, 0.2525, 0.7741], ["S", "2a", 0.4923, 0.2403, 0.2114]], "relaxed_in": "revPBE+D3", "starting_structure": "a measured one from the Crystallography Open Database", "before_relaxation": {"space_group": "P2_1", "cell": {"a": 6.316, "b": 6.557, "c": 8.571, "beta": 108.09}, "sites": [["K", "2a", 0.2301, 0, 0.4358], ["Yb", "2a", 0.2693, 0.9786, 0.9505], ["Si", "2a", 0.2821, 0.5157, 0.174], ["S", "2a", 0.0746, 0.5715, 0.931], ["S", "2a", 0.0833, 0.5148, 0.3298], ["S", "2a", 0.4751, 0.2507, 0.7815], ["S", "2a", 0.4825, 0.2515, 0.2002]]}}, "measured": ["Measured at 298 K: a = 6.316 Å, b = 6.557 Å, c = 8.571 Å and β = 108.09° (Zeitschrift für Kristallographie - New Crystal Structures 220, 293, 2005; COD 8102900). The relaxed volume is 3.5% smaller. In the measured cell, the relaxed fractional coordinates put every atom within 0.11 Å of its measured place."], "notes_on_the_results": {"notes": ["Relaxed KYbSiS₄: space group P2_1, 14 atoms in the primitive cell, 23.25 Å³ per atom, 3.76 g/cm³", "Neighbours: K has 8 S at 3.12 to 3.44 Å [1 more S at 4.08 Å]. Yb has 7 S at 2.76 to 2.87 Å. Si has 4 S at 2.10 to 2.14 Å [SiS₄ tetrahedron, angles 100 to 115°]. S1 has 1 Si at 2.12 Å, 2 Yb at 2.76 and 2.87 Å and 1 K at 3.12 Å. S2 has 1 Si at 2.10 Å, 1 Yb at 2.76 Å and 3 K (2 at 3.23 and 1 at 3.41 Å). S3 and S4 have 1 Si at 2.13 to 2.14 Å, 2 Yb at 2.77 to 2.86 Å and 2 K at 3.23 to 3.44 Å. The shortest Yb–Si distance is 3.30 Å and K–Si 3.71 Å.", "DFT ends in this structure both from the starting structure and from a learned potential's guess.", "Formation energy: −1.358 eV per atom, from bcc K (space group Im-3m), fcc Yb (space group Fm-3m), Si (space group Fd-3m) and orthorhombic S₈ (space group Fddd).", "Magnetism: undecided, since the lowest states are too close to rank with confidence. One has opposed spins and no net moment, and the results here are for another, which is ferromagnetic, with a net moment of 0.89 μB per formula unit (μ₀M = 0.064 T). The moments within atomic spheres, whose radii are about 0.4 of each atom's shortest bond and so grow with it, are Yb 0.56, S1 0.03, S3 0.06, S4 0.06 μB.", "No state is clearly lower than this one, of those found from 11 collinear starts. On the structure relaxed from parallel spins, rougher runs with fewer k-points give the states these energies in meV per Yb, by the share of Yb–Yb pairs that are opposed: half at 4.23 Å, half at 4.93 Å, none at 6.32 Å and half at 7.95 Å, −0.3; parallel, 0; none at 4.23 Å, none at 4.93 Å, none at 6.32 Å and all at 7.95 Å, +1.0; all at 4.23 Å, all at 4.93 Å, none at 6.32 Å and none at 7.95 Å, +1.9. With the full k-points, and relaxed only where that promised a gain, the best other state lies 0.3 meV per Yb lower. That is within these runs' error, and here parallel spins are shown. The list leaves out further states, from +1.9 up.", "Band gap (revPBE+D3): none, so it is a metal. The density of states at the Fermi level, averaged over about 0.1 eV, is 0.86 per eV per atom. Its spin polarisation is 74%, in favour of the minority spin. It isn't a half-metal: the majority spin has a gap of 3.08 eV, but the Fermi level lies 0.08 eV below it."]}, "run_times": {"this_calculation": ["revPBE+D3 single point, 5 runs (14 atoms): from 17 s (96 k-points, light settings) to 82 s (96 k-points, spin-polarised, light settings) on 4 vCPUs (AMD EPYC), summing to 4.5 min.", "revPBE+D3 single point, 13 runs (spin-polarised): from 20 s (28 atoms, 48 k-points, light settings) to 4.2 min (28 atoms, 140 k-points) on 16 vCPUs, summing to 13 min.", "revPBE+D3 relaxation, 3 runs (14 atoms, spin-polarised): from 37 s (120 k-points, 2 steps) to 7.3 min (120 k-points, 19 steps) on 16 vCPUs (AMD EPYC), summing to 11 min.", "revPBE+D3 single point with band energies, 3 runs (14 atoms, 280 k-points, spin-polarised): from 90 s (bands at 40 k-points) to 2.0 min (bands at 216 k-points) on 16 vCPUs, summing to 5.5 min.", "s-dftd3, D3 dispersion energies at several volumes (14 atoms): 2 s on 4 vCPUs (AMD EPYC).", "Together these used 8.3 vCPU-hours."]}}